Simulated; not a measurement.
{"formula": "CsTmCdTe3", "space_group": "Cmcm", "property": "an insulator's quasiparticle gap, as photoemission measures it", "method": {"name": "G₀W₀, starting from the crystal as relaxed in r²SCAN+rVV10", "program": "dft", "settings": {"start": "PBE"}, "as_run": ["G₀W₀ from PBE, by the DFT code, on the structure that r²SCAN+rVV10 relaxed in the DFT code, with the screening's full dependence on frequency and without spin–orbit coupling or phonons."], "by_quantity": ["band gap, least direct gap: G₀W₀ from PBE"], "in_general": "One step of many-body perturbation theory corrects a starting functional's band edges for screened exchange and correlation. Excitons, phonons and spin–orbit coupling, which usually lower absorption edges, are left out. Started from r²SCAN it averaged 0.1 eV above 24 simple solids' measured gaps, and started from HSE06 0.3, scattering by 0.2. From r²SCAN, shallow filled d levels left gaps too narrow, by 1.4 eV in CuCl and 0.5 in ZnO, probably partly because our basis is incomplete. The DFT code calculates the quasiparticle levels. Our own scripts extrapolate them in plane waves and k-points, interpolate the corrections onto the crystal's denser bands, and for heavy atoms may estimate spin–orbit coupling from its effect in r²SCAN.", "caveats": ["One step of GW depends on its start. From PBE it usually leaves gaps too narrow, most with shallow filled d levels, or where it more than doubles PBE's gap.", "Our PAW files hold the 4f electrons of Tm in the core, as those of a trivalent ion, so its 4f moments and levels are left out unless a method treats that shell by name."]}, "notes": ["G₀W₀ from PBE, by the DFT code, on the structure that r²SCAN+rVV10 relaxed in the DFT code, with the screening's full dependence on frequency and without spin–orbit coupling or phonons.", "The 4f electrons of Tm are held in the core, so this is the gap between the other bands, and any 4f level inside it is missed. There is no harder PAW file with that core, so every run has the usual one for Tm. Spin–orbit coupling on Te can narrow the gap by tenths of an eV or more where its p or d states form a band edge, above all a degenerate one, and any change that the coupling has been found to make in this crystal's gap by another method is a guide to how much."], "structure": {"cell": {"a": 4.453, "b": 16.736, "c": 11.683}, "sites": [["Cs", "4c", 0, 0.2509, 0.25], ["Tm", "4a", 0, 0, 0], ["Cd", "4c", 0, 0.5418, 0.25], ["Te", "4c", 0, 0.9363, 0.25], ["Te", "8f", 0, 0.3766, 0.5427]], "relaxed_in": "r²SCAN+rVV10", "starting_structure": "a measured one from the Crystallography Open Database"}, "values": {"band_gap_by_G₀W₀_from_PBE_in_eV": 2.68, "least_direct_gap_by_G₀W₀_from_PBE_in_eV": 2.69, "excess_of_the_least_direct_gap_over_the_band_gap_by_G₀W₀_from_PBE_in_eV": 0.02}, "notes_on_the_results": {"notes": ["Band gap by G₀W₀: 2.68 eV, indirect, from Γ to the zone-boundary point k = (0, 1, 0). The least direct gap is 2.69 eV, at Γ. Other k-points, in another valley or along a flat band, lie so near an edge in energy that whether the gap is direct is too close to tell. Taken at face value, the conduction band is 0.02 eV higher at Γ than at the zone-boundary point k = (0, 1, 0). Here k is in the reciprocal axes of the conventional cell.", "In PBE, G₀W₀'s two edge states lie 1.50 eV apart. With bare exact exchange in place of PBE's exchange and correlation they would lie 7.5 eV apart, so screening takes back 4.8 eV. The quasiparticles' weights Z are 0.77 at the top and 0.78 at the bottom.", "Convergence: 12 k-points, with the screening and the empty bands cut off at 100 eV, give an unconverged 2.42 eV. Extrapolating the mesh, from 6 and 12 points, changes that by +0.06 eV. Extrapolating the basis, by runs with harder PAW files and cutoffs of up to 260 eV on a coarser mesh, and by a remainder that is fitted to higher cutoffs in small cells, changes it by +0.19 eV. The numerical error is about ±0.08 eV, mostly from the k-mesh."], "on_the_method": {"caveats": ["The numerical error is about ±0.08 eV, mostly from the k-mesh."], "uncertainty_of_the_calculation": {"band gap": "0.08 eV"}}}, "run_times": {"this_calculation": ["G₀W₀@PBE quasiparticle energies with their ground state, 3 runs (12 atoms): from 3.1 min (4 k-points, 1,077 bands, 100 eV screening cutoff) to 5.1 min (4 k-points, 1,152 bands, 105 eV screening cutoff) on 4 vCPUs (AMD EPYC), summing to 13 min.", "G₀W₀@PBE quasiparticle energies with their ground state, 2 runs (12 atoms): 3.9 min (12 k-points, 1,077 bands, 100 eV screening cutoff) and 4.9 min (4 k-points, 2,183 bands, 165 eV screening cutoff) on 16 vCPUs (AMD EPYC).", "G₀W₀@PBE quasiparticle energies with their ground state (12 atoms, 4 k-points, 4,233 bands, 260 eV screening cutoff): 18 min on 60 vCPUs (AMD EPYC).", "r²SCAN+rVV10 single point with band energies (12 atoms, 24 k-points, bands at 4 k-points): 11 s on 4 vCPUs (AMD EPYC).", "Together these used 21 vCPU-hours."]}}